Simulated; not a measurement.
{"compound": "ZnBr2", "formula": "Br2Zn", "g_per_mol": 225.2, "ligands_with_charges_guessed_from_their_bond_lengths": {"Br": "[Br-]"}, "crystal": "The start is a measured structure (Chieh and White, 1984, Zeitschrift fuer Kristallographie (149,1979-) 166 189; COD 8104393). As it's used here, it's in I4_1/acd and is made of an endless framework, with 16 Br2Zn in a primitive cell.", "method": "Plane-wave PAW DFT in VASP 6.6.1, at 520 eV, without spin–orbit coupling. rev-vdW-DF2 relaxed the crystal, with its cell and in its starting symmetry unless a mode at Γ proved clearly unstable, and the free molecule. r²SCAN-D4, r²SCAN+rVV10 and, in all but the dearest crystals, PBE0-D4 are single points on those structures. The compound is taken to stay this crystal and to evaporate whole: melting, other crystal forms, the loss of a ligand and decomposition weren't calculated, so a value doesn't show that it can be sublimed. Each molecule is in a cube that keeps it over 9 Å from its images, with a dipole correction. The crystal's k-mesh is 2×2×2 for its energies, in a primitive cell of 11.3×11.3×13.6 Å. PBE0's exact exchange is cut off at 7 Å in both phases. No other size of molecule was tried in the vapour. Every method shares rev-vdW-DF2's harmonic vibrations. The crystal has no thermal expansion or disorder, which overstates the entropy of sublimation and the pressure. The gas is ideal, with one conformer and any mirror image. Above its melting point the real pressure is the liquid's, which is lower. The vibrations come from finite differences, of 0.015 Å in the gas and 0.015 Å in the crystal, in a cell of 48 atoms at one k-point, with Phonopy and no dipole–dipole correction. Imaginary modes count as real, and none as under 8 cm⁻¹.", "known_errors": ["In a check against measurements, rev-vdW-DF2 met our marks for enthalpies and temperatures, but missed our mark for changes between like compounds. They're mostly halides, carbonyls, cyclopentadienyls and β-diketonates, with no amide or alkoxide. Some vibrations, single points and gases' shapes were redone after its first scores.", "On 69 measured crystals the enthalpy's mean error was 13% in rev-vdW-DF2, 13% in r²SCAN-D4, 19% in r²SCAN+rVV10 and 11% in PBE0-D4, with biases of +8%, +3%, +17% and +3%. Part of that is the measurements', as two of one compound differ by 13% on average, in the 39 that have several. In rev-vdW-DF2 the change between 92 like pairs was off by 14 kJ/mol (81% of its mean size), with the right sign in 40 of the 53 changes of 10 kJ/mol or more.", "On 29, the kelvins at which a measured pressure is reached were off by 8%, 12%, 8% and 12%, in that order of methods, and the pressures by a mean 1.0, 1.6, 1.0 and 1.7 powers of ten. For the 16 metal-organics, hypothetical packings included, log10 of the calculated pressure over the measured one averaged +1.2, +1.9, +0.1 and +2.4, and 9 M(acac)3's entropies of sublimation were 12 to 20% too high, which r²SCAN+rVV10's high enthalpies offset.", "Hypothetical packings were off by 24% in 25 enthalpies and 15% in 6 temperatures, in rev-vdW-DF2. The worst temperature, ZrBr4's, was off by -44%.", "A second DFT program, our DFT code, repeated 44 early crystals' static energies on the same structures. It differed by a mean 1.5% in r²SCAN+rVV10, but was always lower in rev-vdW-DF2: by 4 to 7% for compounds with carbon, and by up to 18% for halides.", "In small crystals, 680 eV (six tested) or finer grids (five) moved the static energies by 0.6% at most. Another 3 Å on the least vacuum and the mesh's least repeat (eleven) moved them by up to 0.3%, or 2% in SbI3. A larger cell for the vibrations moved six crystals' entropies by up to 1.6%, and their lowest optical modes by up to 7%, but in 39 whose first cell had forces of over 0.04 eV/Å it moved the entropy by up to 6%, and in 17 of those a low mode by 10 to 58%. ", "For a random 30 early molecules of over 35 atoms, a longer search of the gas's shapes, from another seed, gained at most 0.6 kJ/mol (0.3% of the static energy). "], "spin": {"net_unpaired_electrons": "0", "about": "No other spin of the crystal's own molecule was calculated."}, "sublimation": [{"change": "ZnBr2, crystal → ZnBr2, gas", "static_energy_kJ_per_mol": {"rev-vdW-DF2": 128.9, "r²SCAN-D4": 140.0, "r²SCAN+rVV10": 148.4, "PBE0-D4": 146.6, "range": "19.5 kJ/mol, 14% of their mean size"}, "enthalpy_at_298_K_kJ_per_mol": {"rev-vdW-DF2": 125.4, "r²SCAN-D4": 136.5, "r²SCAN+rVV10": 144.8, "PBE0-D4": 143.1, "range": "19.4 kJ/mol, 14% of their mean size"}, "entropy_at_298_K_and_1_bar_J_per_mol_K": 166, "zero_point_change_kJ_per_mol": -1.8}, {"change": "2 ZnBr2, crystal → Zn2Br4 (the dimer), gas", "static_energy_kJ_per_mol": {"rev-vdW-DF2": 185.4, "r²SCAN-D4": 191.1, "r²SCAN+rVV10": 204.0, "PBE0-D4": 206.6, "range": "21.2 kJ/mol, 11% of their mean size"}, "enthalpy_at_298_K_kJ_per_mol": {"rev-vdW-DF2": 180.5, "r²SCAN-D4": 186.1, "r²SCAN+rVV10": 199.1, "PBE0-D4": 201.7, "range": "21.2 kJ/mol, 11% of their mean size"}, "entropy_at_298_K_and_1_bar_J_per_mol_K": 219, "zero_point_change_kJ_per_mol": -2.5}], "vapour_pressure_over_the_crystal": {"°C": [25, 250, 300, 350], "log10_Pa": {"rev-vdW-DF2": [-8.3, 1.1, 2.2, 3.0], "r²SCAN-D4": [-10.2, 0.0, 1.1, 2.1], "r²SCAN+rVV10": [-11.7, -0.9, 0.4, 1.4], "PBE0-D4": [-11.4, -0.7, 0.5, 1.6], "range": [3.4, 2.0, 1.8, 1.6]}, "K_at_which_it_is_133_Pa_(1_Torr)": {"rev-vdW-DF2": 572, "r²SCAN-D4": 623, "r²SCAN+rVV10": 663, "PBE0-D4": 655, "range": "91 K, 14% of their mean size"}, "share_of_the_molecules_there": {"ZnBr2": {"rev-vdW-DF2": 1.0, "r²SCAN-D4": 0.97, "r²SCAN+rVV10": 0.98, "PBE0-D4": 0.99}, "Zn2Br4 (the dimer)": {"rev-vdW-DF2": 0.0046, "r²SCAN-D4": 0.032, "r²SCAN+rVV10": 0.024, "PBE0-D4": 0.01}}}, "parts_of_the_first_static_energy_kJ_per_mol": {"the_D4_term_of_r²SCAN-D4": 24.0, "the_D4_term_of_PBE0-D4": 59.2}, "in_rev-vdW-DF2": {"crystal": {"density_g_per_cm3": 4.28, "lowest_optical_modes_at_Γ_cm-1": "31 31 31 37 37 37 37 37 37 37 39 41", "space_group": "I4_1/acd", "hall_symbol": "I 4bw 2aw -1bw", "cell_Å_and_degrees": [11.268, 11.268, 22.019, 90.0, 90.0, 90.0], "fractional_sites": "Br 0.2529 0.9925 0.4995; Br 0.5000 0.5000 0.1296; Br 0.2500 0.2548 0.1250; Zn 0.6256 0.6167 0.0622"}, "gas": {"ZnBr2": {"search": "The learned potential OrbMol-v2 relaxed 16 shaken starts, with its groups turned and its ligands swung about the metal. DFT relaxed the shape that it has in the crystal's start, and the potential's lowest. They ended within 0.3 kJ/mol.", "net_unpaired_electrons": 0, "ligand_atoms_at_bonding_distance": "Zn has 2 Br", "dipole_D": 0.0, "symmetry_within_0.3_Å": {"symmetry_number": 2}, "lowest_modes_cm-1": "81 81 215 395", "structure_Å": "Br 1.447 -1.381 -0.947; Br -1.447 1.380 0.947; Zn 0.000 0.000 0.000"}, "Zn2Br4 (the dimer)": {"search": "The learned potential OrbMol-v2 relaxed 32 shaken starts, with its groups turned and its ligands swung about the metal. DFT relaxed the shape that it has in the crystal's start, and the potential's lowest. They ended within 0.3 kJ/mol.", "net_unpaired_electrons": 0, "ligand_atoms_at_bonding_distance": "Zn has 3 Br (×2)", "dipole_D": 0.0, "symmetry_within_0.3_Å": {"symmetry_number": 4}, "lowest_modes_cm-1": "14 42 46 74 78 92 156 160 185 217 315 329", "structure_Å": "Br 2.406 -2.238 2.013; Br -2.406 2.238 -2.013; Br -1.128 -1.409 -0.218; Br 1.128 1.409 0.218; Zn 1.007 -0.937 0.843; Zn -1.007 0.937 -0.843"}}}, "run_times": ["rev-vdW-DF2 relaxation of a crystal and its cell in VASP (48 atoms): 903 s on 16 vCPUs (AMD EPYC).", "rev-vdW-DF2 force constants of a crystal by finite differences in VASP (48 atoms): 1,212 s on 16 vCPUs (AMD EPYC).", "phonons and free energies from the force constants, in Phonopy (48 atoms): 4 s on 4 vCPUs (Intel Xeon).", "single points on a crystal, up to r²SCAN+rVV10, in VASP (48 atoms): 1,311 s on 16 vCPUs (AMD EPYC).", "single points on a crystal, up to PBE0, in VASP (48 atoms): 16,992 s on 32 vCPUs (AMD EPYC).", "a search of a molecule's shapes, with the learned potential OrbMol-v2, 2 runs (3 to 6 atoms): 14 to 24 s each on 8 vCPUs (AMD EPYC).", "rev-vdW-DF2 relaxation of a molecule in VASP, 4 runs (3 to 6 atoms): 73 to 533 s each on 16 vCPUs (AMD EPYC, Intel Xeon).", "rev-vdW-DF2 force constants of a molecule by finite differences in VASP, 2 runs (3 to 6 atoms): 575 to 626 s each on 16 vCPUs (AMD EPYC).", "single points on a molecule, up to r²SCAN+rVV10, in VASP, 2 runs (3 to 6 atoms): 177 to 300 s each on 16 vCPUs (AMD EPYC).", "single points on a molecule, up to PBE0, in VASP, 2 runs (3 to 6 atoms): 82 to 100 s each on 16 vCPUs (AMD EPYC)."]}